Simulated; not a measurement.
{"formula": "Fe2RhO6", "space_group": "P4_2/mnm", "property": "Bader charges", "method": {"name": "r²SCAN+U (U = 2.5 eV on Fe), with Bader's analysis of the density", "program": "our DFT code", "known_error": "In our tests on over 100 crystals, our DFT code's and VASP's mean charges of an element differed by 0.01 e in the median, and by about 0.3 e at most, in perchlorates, where our DFT code's match a calculation with all the electrons."}, "notes": ["A Bader charge is not an oxidation state: in a salt it's usually smaller, and in an alloy it also counts how the atoms share the space.", "Our own script averages the atoms' charges, and gives any maximum of the density on a bond between two like atoms of a non-metal or metalloid to those atoms.", "Electrons between the atoms, as in an electride, count as an atom's unless the density has a maximum there.", "The remaining notes are on the crystal's structure and ground state.", "r²SCAN+U can choose the wrong magnetic order, or give one to a crystal that really has none."], "caution": "The crystal's structure or ground state is in some doubt; see the notes after the results.", "structure": {"cell": {"a": 4.478, "c": 9.114}, "sites": [["Fe", "4e", 0, 0, 0.3342], ["Rh", "2a", 0, 0, 0], ["O", "4f", 0.2998, 0.2998, 0], ["O", "8j", 0.3041, 0.3041, 0.3328]], "relaxed_in": "r²SCAN+U (U = 2.5 eV on Fe)", "starting_structure": "a calculated one from the Alexandria database"}, "values": {"mean_charges_e": {"Fe": 2.0, "Rh": 1.88, "O": -0.98}, "mean_basin_volumes_Å3": {"Fe": 7.1, "Rh": 10.1, "O": 11.2}}, "ground_state": {"method": "r²SCAN+U", "program": "our DFT code", "energy_above_hull_meV_per_atom": 108, "magnetic_order": "ferrimagnetic"}, "notes_on_the_results": {"notes": ["The remaining notes are on the crystal's structure and ground state.", "The crystal comes out as a metal with its U, which suits insulators: a U favours moments, and an order of charges or orbitals that would open a gap can be missed.", "The ground state leaves out spin–orbit coupling, which is strong on Rh, and can change or remove the moments, and with them the order and any gap."]}, "run_times": {"this_property": ["Our DFT code, r²SCAN+U single point with Bader charges (18 atoms, 512 k-points, spin-polarised): 33 s on 16 vCPUs (AMD EPYC)."]}}